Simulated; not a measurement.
{"material": "amorphous AlLuO₃ on InAs", "family": "amorphous insulators on silicon, germanium and other cubic channels", "design": {"channel": "InAs", "host": "Al", "guest": "Lu", "share": 0.5, "nitrogen": 0}, "what": "one periodic stack of amorphous AlLuO₃ and InAs(001), with two interfaces", "formula": "Al33In48Lu33As40O111", "method": "A stack is periodic, with two abrupt interfaces on InAs(001), and has no native oxide, interlayer, hydrogen or fixed charge. Both of the channel's faces end in In. The insulator has just enough extra anions to take the electrons of the faces' cut bonds. The insulator was melted and quenched between the faces by the learned potential PET-MAD, with every mass set to 25 u, under restraints that keep the channel whole, its back bonds free of anions, the anions apart and the film unpolarised. Then r²SCAN relaxed it for up to about eight steps at one k-point, with the channel's inner planes held, and lined up the two sides by the potentials at their atoms. The insulator's edges are medians over 6 cells of the glass alone, which PET-MAD quenched and r²SCAN relaxed. They are from PBE0 with 1/ε∞ of exact exchange, in one snapshot of PET-MAD's zero-point and 300 K vibrations. The channel's edges are HSE06's at r²SCAN's lattice, with the valence edge raised as spin–orbit coupling raises r²SCAN's. The code is our DFT code, but for the channel's lattice and spin–orbit shift and the glass's ε∞, which are VASP's.", "check_against_measurements": {"summary": "This method failed its check, against internal photoemission from one group on 12 channels and photoemission from seven groups on silicon. Between channels, a change in the insulator's conduction edge over the channel's valence edge was 0.68 eV off (root mean square), where 0.5 was allowed and predicting no change gives 0.70. A change of insulator was 0.69 eV off for electrons, against 0.64, and 0.87 for holes, against 0.92. Without silica, both were about twice as far off as predicting no change. Against internal photoemission, the conduction edges of insulators other than silica lay 0.5 eV too low on silicon, on average, and 0.5 eV too high on germanium. Barriers for holes were 0.7 eV too high on average, and Al₂O₃'s and HfO₂'s on silicon 0.9 to 2.3 eV too high. Nine of the alloy channels weren't compared, SiGe among them. The channel's gap, which the barrier for electrons subtracts, is unchecked, as are the density, the permittivity and the bonds.", "properties": {}}, "caveats": ["The potential feels no long-range field, and it sets where the ions near the interface end up, and so the interface's dipole. Melting eight pairs again in r²SCAN moved their mean barriers by up to 0.7 eV, and the standard errors leave that out.", "A stack has a gap if r²SCAN gives it over 0.3 eV at its one k-point. The others are averaged in, and the mean is unsound if they are the majority.", "By our own rule, a cell is partly crystallised if its cations' strongest Bragg peak is over half a perfect crystal's. Glassy ones have 0.15 to 0.4 of it, and some lie between.", "The hybrid's gaps of these glasses can miss those of real films by about 2 eV either way. Silica's is 9.9 eV against a measured 8.9 (Afanas'ev and Stesmans, 2000)."], "against_photoemission": "This very pair wasn't compared. In the check's Al₂O₃ on InAs, the insulator's conduction edge over the channel's valence edge is 0.26 eV above one group's measured value, and the barrier for holes is 0.80 eV above what follows from that group's gap of the insulator. This design may miss by another amount.", "this_stack": {"electron_barrier_ev": 3.03, "hole_barrier_ev": 3.13, "r2scan_gap_at_one_k_point_ev": 1.219}, "mean_of_all_stacks": {"electron_barrier_ev": 3.358, "hole_barrier_ev": 2.803, "percent_with_a_gap": 100.0}, "partly_crystallised": false, "strongest_bragg_peak_of_the_cations": 0.127, "mean_atom_of_the_channel_faces": {"bonds_to_insulator_anions": 2.25, "bonds_to_insulator_cations": 0.438, "bonds_along_the_face": 0.0, "share_with_under_four_bonds": 0.0}, "largest_force_left_ev_angstrom": 0.271, "quench_ps": 13.8, "structure_from_learned_potential": {"lattice_angstrom": [[12.219, 0.0, 0.0], [0.0, 12.219, 0.0], [0.0, 0.0, 32.28]], "sites_fractional": [["In", 0.0088, 0.019, 0.4625], ["In", 0.2133, 0.2204, 0.4652], ["In", 0.93, 0.4769, 0.4826], ["In", 0.2941, 0.816, 0.4736], ["In", 0.5182, 0.0235, 0.4484], ["In", 0.7364, 0.2443, 0.477], ["In", 0.5324, 0.5578, 0.4759], ["In", 0.764, 0.7343, 0.4827], ["As", 0.1106, 0.3882, 0.4344], ["As", 0.3684, 0.1445, 0.4173], ["As", 0.1315, 0.8776, 0.4235], ["As", 0.3761, 0.645, 0.4291], ["As", 0.6306, 0.3962, 0.4314], ["As", 0.8704, 0.1392, 0.4233], ["As", 0.6497, 0.8717, 0.4234], ["As", 0.8786, 0.6277, 0.4253], ["In", 0.0061, 0.2593, 0.3785], ["In", 0.2508, 0.0014, 0.3751], ["In", 0.0048, 0.7507, 0.3777], ["In", 0.2521, 0.5051, 0.3824], ["In", 0.5123, 0.2705, 0.3785], ["In", 0.7569, 0.0044, 0.3762], ["In", 0.5073, 0.7567, 0.3789], ["In", 0.7524, 0.5046, 0.3779], ["As", 0.125, 0.125, 0.3312], ["As", 0.375, 0.375, 0.3312], ["As", 0.125, 0.625, 0.3312], ["As", 0.375, 0.875, 0.3312], ["As", 0.625, 0.125, 0.3312], ["As", 0.875, 0.375, 0.3312], ["As", 0.625, 0.625, 0.3312], ["As", 0.875, 0.875, 0.3312], ["In", 0.0, 0.0, 0.2839], ["In", 0.25, 0.25, 0.2839], ["In", 0.0, 0.5, 0.2839], ["In", 0.25, 0.75, 0.2839], ["In", 0.5, 0.0, 0.2839], ["In", 0.75, 0.25, 0.2839], ["In", 0.5, 0.5, 0.2839], ["In", 0.75, 0.75, 0.2839], ["As", 0.125, 0.375, 0.2366], ["As", 0.375, 0.125, 0.2366], ["As", 0.125, 0.875, 0.2366], ["As", 0.375, 0.625, 0.2366], ["As", 0.625, 0.375, 0.2366], ["As", 0.875, 0.125, 0.2366], ["As", 0.625, 0.875, 0.2366], ["As", 0.875, 0.625, 0.2366], ["In", 0.0, 0.25, 0.1893], ["In", 0.25, 0.0, 0.1893], ["In", 0.0, 0.75, 0.1893], ["In", 0.25, 0.5, 0.1893], ["In", 0.5, 0.25, 0.1893], ["In", 0.75, 0.0, 0.1893], ["In", 0.5, 0.75, 0.1893], ["In", 0.75, 0.5, 0.1893], ["As", 0.125, 0.125, 0.1419], ["As", 0.375, 0.375, 0.1419], ["As", 0.125, 0.625, 0.1419], ["As", 0.375, 0.875, 0.1419], ["As", 0.625, 0.125, 0.1419], ["As", 0.875, 0.375, 0.1419], ["As", 0.625, 0.625, 0.1419], ["As", 0.875, 0.875, 0.1419], ["In", 0.9885, 0.0087, 0.0958], ["In", 0.2461, 0.2529, 0.0959], ["In", 0.9953, 0.5014, 0.0934], ["In", 0.2534, 0.7441, 0.0957], ["In", 0.4999, 0.9996, 0.0959], ["In", 0.756, 0.246, 0.095], ["In", 0.5012, 0.5006, 0.0956], ["In", 0.7399, 0.7568, 0.0951], ["As", 0.1224, 0.3716, 0.046], ["As", 0.3648, 0.1163, 0.0512], ["As", 0.112, 0.8693, 0.0569], ["As", 0.3809, 0.6235, 0.0466], ["As", 0.6261, 0.3701, 0.0505], ["As", 0.8633, 0.1206, 0.0419], ["As", 0.6152, 0.8786, 0.0439], ["As", 0.8494, 0.6185, 0.0487], ["In", 0.03, 0.2106, 0.0025], ["In", 0.2422, 0.9788, 0.0094], ["In", 0.9593, 0.7752, 0.014], ["In", 0.2659, 0.4848, 0.0021], ["In", 0.491, 0.2466, 0.0096], ["In", 0.7156, 0.0112, 0.991], ["In", 0.4679, 0.7778, 0.9966], ["In", 0.7294, 0.4938, 0.9967], ["O", 0.6774, 0.282, 0.6511], ["O", 0.0021, 0.2621, 0.9444], ["O", 0.8468, 0.5409, 0.6047], ["O", 0.2058, 0.6615, 0.6675], ["Lu", 0.3312, 0.0714, 0.7134], ["O", 0.2192, 0.3274, 0.9022], ["O", 0.5421, 0.094, 0.7245], ["O", 0.5773, 0.044, 0.8875], ["Lu", 0.0845, 0.7496, 0.6192], ["Al", 0.364, 0.5955, 0.5466], ["Al", 0.141, 0.2414, 0.5793], ["O", 0.0425, 0.4518, 0.8901], ["Lu", 0.0453, 0.0726, 0.7302], ["O", 0.3623, 0.0271, 0.8433], ["Al", 0.0984, 0.0363, 0.9279], ["O", 0.2201, 0.3538, 0.5579], ["O", 0.6226, 0.1841, 0.7938], ["Lu", 0.3194, 0.8057, 0.6667], ["O", 0.6493, 0.2766, 0.5505], ["Al", 0.5188, 0.2699, 0.6489], ["Al", 0.1333, 0.0016, 0.5414], ["O", 0.3346, 0.8436, 0.8083], ["Al", 0.935, 0.8753, 0.5592], ["Lu", 0.5049, 0.29, 0.7595], ["O", 0.223, 0.5577, 0.9472], ["Al", 0.5779, 0.156, 0.5369], ["Al", 0.0197, 0.7452, 0.8593], ["O", 0.7382, 0.6983, 0.7162], ["O", 0.557, 0.9476, 0.7921], ["Lu", 0.3501, 0.6614, 0.7872], ["O", 0.2095, 0.0028, 0.7544], ["Al", 0.6929, 0.4413, 0.7956], ["Lu", 0.5719, 0.7715, 0.7183], ["O", 0.6656, 0.5144, 0.6658], ["Lu", 0.8844, 0.9663, 0.8067], ["Al", 0.4619, 0.4415, 0.8436], ["Al", 0.6222, 0.0539, 0.7684], ["Al", 0.2525, 0.5597, 0.6326], ["O", 0.1021, 0.294, 0.6291], ["Al", 0.0753, 0.3176, 0.9044], ["O", 0.5791, 0.1327, 0.972], ["O", 0.1221, 0.8961, 0.9228], ["Lu", 0.2198, 0.9197, 0.8621], ["O", 0.2278, 0.8932, 0.5297], ["Lu", 0.2368, 0.3048, 0.6776], ["Al", 0.151, 0.4869, 0.5526], ["O", 0.1958, 0.1001, 0.5818], ["O", 0.3675, 0.3509, 0.9813], ["Al", 0.7651, 0.0, 0.545], ["O", 0.4613, 0.6916, 0.6772], ["O", 0.1823, 0.2299, 0.8082], ["O", 0.835, 0.0987, 0.8479], ["O", 0.0306, 0.2209, 0.5483], ["O", 0.8545, 0.3397, 0.5082], ["O", 0.786, 0.2358, 0.9078], ["O", 0.8421, 0.3903, 0.6748], ["O", 0.9149, 0.8375, 0.8866], ["Lu", 0.2471, 0.3761, 0.7789], ["O", 0.1305, 0.537, 0.6049], ["Lu", 0.2252, 0.5201, 0.8807], ["Al", 0.4348, 0.7843, 0.9084], ["Lu", 0.9578, 0.3897, 0.727], ["O", 0.6032, 0.4684, 0.9535], ["Al", 0.5066, 0.528, 0.9215], ["Lu", 0.9837, 0.428, 0.6233], ["O", 0.0044, 0.6753, 0.8099], ["O", 0.81, 0.8044, 0.814], ["O", 0.3777, 0.8837, 0.7231], ["Lu", 0.2958, 0.181, 0.8564], ["O", 0.0638, 0.9141, 0.5908], ["O", 0.9148, 0.2148, 0.721], ["Al", 0.0043, 0.8213, 0.7015], ["O", 0.5309, 0.3566, 0.6966], ["O", 0.6043, 0.7008, 0.503], ["Lu", 0.587, 0.6685, 0.8358], ["Al", 0.893, 0.2405, 0.5467], ["O", 0.0016, 0.9572, 0.5214], ["O", 0.1547, 0.4828, 0.8193], ["O", 0.1994, 0.7534, 0.7584], ["O", 0.9891, 0.8987, 0.7494], ["Al", 0.6885, 0.3862, 0.6916], ["O", 0.5155, 0.7022, 0.7771], ["O", 0.9844, 0.1084, 0.7905], ["O", 0.2945, 0.5345, 0.7511], ["O", 0.5775, 0.5155, 0.8726], ["O", 0.8928, 0.6346, 0.873], ["O", 0.8801, 0.8951, 0.9819], ["O", 0.3838, 0.3267, 0.8227], ["O", 0.6825, 0.7686, 0.8848], ["Lu", 0.7115, 0.392, 0.9022], ["Al", 0.064, 0.7792, 0.7779], ["O", 0.5276, 0.3901, 0.6135], ["Lu", 0.8184, 0.2165, 0.779], ["Lu", 0.6766, 0.1707, 0.8578], ["Lu", 0.3864, 0.0786, 0.6025], ["O", 0.4421, 0.1854, 0.5525], ["Al", 0.0443, 0.2208, 0.8152], ["O", 0.427, 0.9158, 0.5801], ["Al", 0.4502, 0.9236, 0.8255], ["Lu", 0.8369, 0.673, 0.7698], ["O", 0.0067, 0.4973, 0.5441], ["O", 0.9156, 0.7795, 0.6606], ["O", 0.1325, 0.3913, 0.725], ["Al", 0.6167, 0.9016, 0.9024], ["Lu", 0.8485, 0.2045, 0.6592], ["O", 0.5169, 0.8673, 0.9414], ["Lu", 0.9841, 0.4952, 0.8246], ["O", 0.1508, 0.0875, 0.4942], ["O", 0.4618, 0.6592, 0.9338], ["Lu", 0.1883, 0.743, 0.9443], ["O", 0.4023, 0.4369, 0.9014], ["O", 0.7192, 0.5823, 0.8062], ["O", 0.8221, 0.5938, 0.5169], ["O", 0.3049, 0.4643, 0.6673], ["O", 0.7377, 0.9552, 0.9284], ["Al", 0.8806, 0.9242, 0.9292], ["O", 0.1128, 0.6666, 0.8872], ["O", 0.4529, 0.4913, 0.5279], ["O", 0.9972, 0.5281, 0.6778], ["O", 0.2336, 0.5759, 0.5272], ["O", 0.7673, 0.0417, 0.7665], ["Al", 0.6033, 0.0456, 0.6776], ["O", 0.1722, 0.1363, 0.6898], ["O", 0.2515, 0.7727, 0.6052], ["O", 0.6314, 0.9035, 0.6785], ["O", 0.3832, 0.5698, 0.8402], ["O", 0.5217, 0.1203, 0.6429], ["O", 0.7495, 0.3507, 0.8331], ["O", 0.3086, 0.835, 0.9842], ["Lu", 0.9671, 0.5705, 0.9278], ["Al", 0.8108, 0.7527, 0.8652], ["Lu", 0.8272, 0.5998, 0.6703], ["O", 0.1236, 0.8602, 0.6742], ["O", 0.3004, 0.7922, 0.8949], ["O", 0.3877, 0.1892, 0.918], ["O", 0.5777, 0.2706, 0.8958], ["Al", 0.902, 0.1653, 0.8937], ["O", 0.9532, 0.0483, 0.9203], ["Al", 0.3178, 0.8332, 0.5649], ["Lu", 0.4795, 0.5193, 0.66], ["Lu", 0.5374, 0.8527, 0.5314], ["O", 0.6218, 0.0151, 0.5486], ["O", 0.8359, 0.9541, 0.5907], ["Lu", 0.7049, 0.3839, 0.5967], ["O", 0.815, 0.1274, 0.5286], ["O", 0.9609, 0.0288, 0.6703], ["O", 0.4339, 0.912, 0.4864], ["O", 0.8626, 0.2935, 0.5978], ["O", 0.5943, 0.1484, 0.4826], ["O", 0.0766, 0.8577, 0.8272], ["O", 0.3932, 0.7344, 0.5365], ["Lu", 0.1268, 0.0169, 0.6404], ["O", 0.8266, 0.479, 0.9446], ["O", 0.1365, 0.0858, 0.9773], ["Lu", 0.8111, 0.9296, 0.6543], ["O", 0.3694, 0.5595, 0.6003], ["O", 0.0101, 0.2336, 0.8673], ["O", 0.7177, 0.3642, 0.7468], ["Lu", 0.1447, 0.5783, 0.7197], ["O", 0.8015, 0.8683, 0.5226], ["O", 0.5048, 0.8314, 0.8632], ["O", 0.7394, 0.081, 0.6684], ["O", 0.3048, 0.9889, 0.6528], ["Lu", 0.4048, 0.3521, 0.5691], ["Al", 0.5263, 0.1497, 0.9211], ["Al", 0.9049, 0.6017, 0.5598], ["O", 0.548, 0.4327, 0.7968], ["O", 0.1729, 0.0804, 0.8849], ["Al", 0.3466, 0.3233, 0.9289], ["O", 0.9651, 0.3275, 0.7935], ["O", 0.3678, 0.2552, 0.6322], ["O", 0.0317, 0.6876, 0.9679], ["O", 0.008, 0.7024, 0.7323], ["Al", 0.2747, 0.8784, 0.7608], ["O", 0.9044, 0.5162, 0.7646], ["O", 0.3435, 0.2498, 0.7334], ["O", 0.9583, 0.7322, 0.5701]]}, "structure_after_r2scan": {"lattice_angstrom": [[12.219, 0.0, 0.0], [0.0, 12.219, 0.0], [0.0, 0.0, 32.28]], "sites_fractional": [["In", 0.0086, 0.0055, 0.4661], ["In", 0.1867, 0.2201, 0.4848], ["In", 0.9446, 0.4548, 0.48], ["In", 0.2933, 0.807, 0.4694], ["In", 0.5118, 0.0165, 0.4467], ["In", 0.7336, 0.2443, 0.4759], ["In", 0.5374, 0.5426, 0.4739], ["In", 0.78, 0.7086, 0.4825], ["As", 0.1142, 0.3744, 0.4345], ["As", 0.3577, 0.149, 0.4262], ["As", 0.1325, 0.8763, 0.4212], ["As", 0.3792, 0.6355, 0.429], ["As", 0.6307, 0.388, 0.4283], ["As", 0.872, 0.1295, 0.4257], ["As", 0.6498, 0.8668, 0.4244], ["As", 0.8907, 0.6158, 0.4235], ["In", 0.0018, 0.2511, 0.3794], ["In", 0.2558, 0.0087, 0.3772], ["In", 0.0044, 0.7513, 0.377], ["In", 0.253, 0.5034, 0.3825], ["In", 0.5012, 0.2583, 0.3804], ["In", 0.7546, 0.0014, 0.3773], ["In", 0.507, 0.7552, 0.3795], ["In", 0.7532, 0.5042, 0.3775], ["As", 0.125, 0.125, 0.3312], ["As", 0.375, 0.375, 0.3312], ["As", 0.125, 0.625, 0.3312], ["As", 0.375, 0.875, 0.3312], ["As", 0.625, 0.125, 0.3312], ["As", 0.875, 0.375, 0.3312], ["As", 0.625, 0.625, 0.3312], ["As", 0.875, 0.875, 0.3312], ["In", 0.0, 0.0, 0.2839], ["In", 0.25, 0.25, 0.2839], ["In", 0.0, 0.5, 0.2839], ["In", 0.25, 0.75, 0.2839], ["In", 0.5, 0.0, 0.2839], ["In", 0.75, 0.25, 0.2839], ["In", 0.5, 0.5, 0.2839], ["In", 0.75, 0.75, 0.2839], ["As", 0.125, 0.375, 0.2366], ["As", 0.375, 0.125, 0.2366], ["As", 0.125, 0.875, 0.2366], ["As", 0.375, 0.625, 0.2366], ["As", 0.625, 0.375, 0.2366], ["As", 0.875, 0.125, 0.2366], ["As", 0.625, 0.875, 0.2366], ["As", 0.875, 0.625, 0.2366], ["In", 0.0, 0.25, 0.1893], ["In", 0.25, 0.0, 0.1893], ["In", 0.0, 0.75, 0.1893], ["In", 0.25, 0.5, 0.1893], ["In", 0.5, 0.25, 0.1893], ["In", 0.75, 0.0, 0.1893], ["In", 0.5, 0.75, 0.1893], ["In", 0.75, 0.5, 0.1893], ["As", 0.125, 0.125, 0.1419], ["As", 0.375, 0.375, 0.1419], ["As", 0.125, 0.625, 0.1419], ["As", 0.375, 0.875, 0.1419], ["As", 0.625, 0.125, 0.1419], ["As", 0.875, 0.375, 0.1419], ["As", 0.625, 0.625, 0.1419], ["As", 0.875, 0.875, 0.1419], ["In", 0.9913, 0.0056, 0.0952], ["In", 0.2487, 0.2505, 0.0957], ["In", 0.9985, 0.4982, 0.0928], ["In", 0.2576, 0.7394, 0.0947], ["In", 0.5026, 0.9969, 0.0958], ["In", 0.7574, 0.2455, 0.0938], ["In", 0.5034, 0.4981, 0.0944], ["In", 0.7455, 0.7519, 0.0944], ["As", 0.1237, 0.3645, 0.0455], ["As", 0.3682, 0.1142, 0.0508], ["As", 0.1175, 0.8676, 0.057], ["As", 0.3811, 0.6164, 0.0438], ["As", 0.6309, 0.3715, 0.0479], ["As", 0.8698, 0.1193, 0.0406], ["As", 0.6209, 0.8765, 0.0446], ["As", 0.8567, 0.6169, 0.0463], ["In", 0.0398, 0.2001, 0.9988], ["In", 0.2494, 0.9733, 0.0087], ["In", 0.9764, 0.7673, 0.0105], ["In", 0.2676, 0.4707, 0.9993], ["In", 0.4948, 0.2439, 0.009], ["In", 0.7157, 0.0176, 0.9934], ["In", 0.4747, 0.7748, 0.9972], ["In", 0.7385, 0.4932, 0.9928], ["O", 0.6961, 0.251, 0.6489], ["O", 0.0258, 0.2878, 0.947], ["O", 0.8607, 0.5085, 0.6029], ["O", 0.2257, 0.6217, 0.6655], ["Lu", 0.346, 0.037, 0.7129], ["O", 0.2326, 0.3123, 0.8962], ["O", 0.5637, 0.0669, 0.7226], ["O", 0.5871, 0.032, 0.8872], ["Lu", 0.1026, 0.7114, 0.6193], ["Al", 0.3826, 0.5686, 0.5466], ["Al", 0.1567, 0.2086, 0.578], ["O", 0.0509, 0.4412, 0.8829], ["Lu", 0.0604, 0.0374, 0.7317], ["O", 0.3773, 0.0036, 0.8381], ["Al", 0.1115, 0.019, 0.9247], ["O", 0.2378, 0.3161, 0.5514], ["O", 0.6385, 0.1529, 0.7922], ["Lu", 0.3357, 0.7688, 0.6663], ["O", 0.6719, 0.2516, 0.546], ["Al", 0.5356, 0.24, 0.6467], ["Al", 0.1453, 0.9637, 0.5418], ["O", 0.351, 0.8113, 0.8078], ["Al", 0.9504, 0.8407, 0.5597], ["Lu", 0.5206, 0.2556, 0.7574], ["O", 0.2194, 0.5305, 0.9429], ["Al", 0.5979, 0.1289, 0.5349], ["Al", 0.0478, 0.7057, 0.8555], ["O", 0.7589, 0.6805, 0.7136], ["O", 0.5678, 0.9146, 0.7872], ["Lu", 0.3747, 0.6319, 0.7827], ["O", 0.2246, 0.9684, 0.754], ["Al", 0.7087, 0.4104, 0.7924], ["Lu", 0.5885, 0.7458, 0.7179], ["O", 0.6863, 0.4848, 0.6657], ["Lu", 0.9019, 0.9368, 0.8112], ["Al", 0.4782, 0.4204, 0.8388], ["Al", 0.6396, 0.0219, 0.7672], ["Al", 0.2737, 0.519, 0.6321], ["O", 0.1179, 0.2611, 0.6265], ["Al", 0.0891, 0.31, 0.9013], ["O", 0.5822, 0.1284, 0.9721], ["O", 0.1292, 0.8775, 0.92], ["Lu", 0.2318, 0.898, 0.8589], ["O", 0.2417, 0.8599, 0.529], ["Lu", 0.2543, 0.2693, 0.6756], ["Al", 0.1686, 0.4559, 0.5499], ["O", 0.2048, 0.0681, 0.5813], ["O", 0.3721, 0.3402, 0.9778], ["Al", 0.7848, 0.9702, 0.5455], ["O", 0.4804, 0.6589, 0.6781], ["O", 0.1983, 0.2056, 0.8051], ["O", 0.8468, 0.0916, 0.8438], ["O", 0.0539, 0.2129, 0.5407], ["O", 0.8683, 0.3165, 0.506], ["O", 0.8026, 0.2253, 0.9071], ["O", 0.861, 0.3564, 0.6718], ["O", 0.9004, 0.8814, 0.8782], ["Lu", 0.2681, 0.3511, 0.7751], ["O", 0.1546, 0.4951, 0.603], ["Lu", 0.24, 0.4964, 0.8742], ["Al", 0.4568, 0.7688, 0.9061], ["Lu", 0.9782, 0.3515, 0.7228], ["O", 0.6177, 0.46, 0.9487], ["Al", 0.5194, 0.5163, 0.9162], ["Lu", 0.0026, 0.3978, 0.6197], ["O", 0.0148, 0.6407, 0.8077], ["O", 0.8062, 0.7627, 0.817], ["O", 0.3935, 0.8478, 0.723], ["Lu", 0.3131, 0.1581, 0.8529], ["O", 0.0798, 0.8805, 0.5903], ["O", 0.9333, 0.1742, 0.7171], ["Al", 0.0168, 0.8063, 0.6984], ["O", 0.5504, 0.3251, 0.6947], ["O", 0.6192, 0.6792, 0.4995], ["Lu", 0.6373, 0.6655, 0.832], ["Al", 0.9109, 0.2148, 0.5425], ["O", 0.0156, 0.9199, 0.5208], ["O", 0.1644, 0.4499, 0.8128], ["O", 0.2133, 0.7203, 0.7587], ["O", 0.0013, 0.8672, 0.7526], ["Al", 0.7068, 0.3555, 0.6901], ["O", 0.5438, 0.6733, 0.7774], ["O", 0.0035, 0.0758, 0.7923], ["O", 0.3106, 0.5087, 0.7463], ["O", 0.5892, 0.5106, 0.8667], ["O", 0.9323, 0.6608, 0.8849], ["O", 0.898, 0.8835, 0.9781], ["O", 0.4049, 0.2973, 0.8187], ["O", 0.7047, 0.7636, 0.8927], ["Lu", 0.7268, 0.3792, 0.9001], ["Al", 0.0763, 0.7501, 0.7757], ["O", 0.5489, 0.359, 0.6111], ["Lu", 0.8339, 0.1803, 0.7767], ["Lu", 0.6876, 0.158, 0.8565], ["Lu", 0.404, 0.05, 0.6013], ["O", 0.4639, 0.1577, 0.5517], ["Al", 0.0617, 0.1933, 0.8141], ["O", 0.4427, 0.8928, 0.5757], ["Al", 0.4649, 0.8959, 0.8232], ["Lu", 0.8566, 0.6473, 0.7673], ["O", 0.0238, 0.4686, 0.5431], ["O", 0.9357, 0.7402, 0.6571], ["O", 0.1519, 0.3599, 0.7214], ["Al", 0.6333, 0.8943, 0.9053], ["Lu", 0.8595, 0.1774, 0.6556], ["O", 0.5312, 0.8518, 0.9417], ["Lu", 0.9973, 0.4561, 0.8172], ["O", 0.1593, 0.058, 0.4962], ["O", 0.4664, 0.6421, 0.9308], ["Lu", 0.2102, 0.729, 0.9417], ["O", 0.4194, 0.4192, 0.8974], ["O", 0.7495, 0.546, 0.8029], ["O", 0.8376, 0.5646, 0.5153], ["O", 0.3318, 0.4234, 0.6647], ["O", 0.7435, 0.9643, 0.9327], ["Al", 0.8854, 0.934, 0.929], ["O", 0.1573, 0.6518, 0.8809], ["O", 0.4709, 0.4654, 0.5264], ["O", 0.0186, 0.4979, 0.6732], ["O", 0.2536, 0.5452, 0.5264], ["O", 0.7836, 0.006, 0.7674], ["Al", 0.6231, 0.0182, 0.6756], ["O", 0.1848, 0.1, 0.6885], ["O", 0.2698, 0.7465, 0.6044], ["O", 0.643, 0.8749, 0.6764], ["O", 0.3806, 0.5303, 0.8329], ["O", 0.5419, 0.0916, 0.6406], ["O", 0.7628, 0.3262, 0.832], ["O", 0.3151, 0.8285, 0.985], ["Lu", 0.9965, 0.5459, 0.9318], ["Al", 0.8325, 0.758, 0.8716], ["Lu", 0.8519, 0.5705, 0.6703], ["O", 0.1492, 0.8185, 0.6738], ["O", 0.3237, 0.7954, 0.8962], ["O", 0.3985, 0.1758, 0.9151], ["O", 0.5922, 0.2595, 0.8952], ["Al", 0.9118, 0.1531, 0.8885], ["O", 0.968, 0.0532, 0.922], ["Al", 0.3366, 0.803, 0.5633], ["Lu", 0.5, 0.4884, 0.6592], ["Lu", 0.55, 0.832, 0.5259], ["O", 0.642, 0.9903, 0.546], ["O", 0.8515, 0.9188, 0.5917], ["Lu", 0.7261, 0.3578, 0.5949], ["O", 0.8466, 0.0919, 0.5298], ["O", 0.9833, 0.9515, 0.6778], ["O", 0.4385, 0.8923, 0.483], ["O", 0.8832, 0.2623, 0.5943], ["O", 0.6068, 0.1293, 0.4806], ["O", 0.086, 0.8255, 0.8264], ["O", 0.417, 0.7054, 0.5368], ["Lu", 0.1491, 0.9749, 0.6412], ["O", 0.8411, 0.4742, 0.942], ["O", 0.148, 0.0765, 0.9733], ["Lu", 0.8204, 0.8844, 0.6546], ["O", 0.3898, 0.5299, 0.5998], ["O", 0.0252, 0.2204, 0.866], ["O", 0.7388, 0.3308, 0.7446], ["Lu", 0.1531, 0.5518, 0.7189], ["O", 0.8167, 0.8374, 0.5234], ["O", 0.5293, 0.8125, 0.8614], ["O", 0.7619, 0.045, 0.6662], ["O", 0.3254, 0.9568, 0.652], ["Lu", 0.4258, 0.3236, 0.5664], ["Al", 0.5369, 0.1401, 0.9202], ["Al", 0.9197, 0.5703, 0.5584], ["O", 0.5651, 0.4037, 0.7926], ["O", 0.1853, 0.0595, 0.8807], ["Al", 0.3571, 0.3105, 0.9251], ["O", 0.9782, 0.293, 0.7891], ["O", 0.3854, 0.2243, 0.6291], ["O", 0.0586, 0.6712, 0.9693], ["O", 0.0214, 0.6808, 0.7288], ["Al", 0.2897, 0.8442, 0.7604], ["O", 0.9296, 0.4907, 0.7549], ["O", 0.3602, 0.2151, 0.7302], ["O", 0.9764, 0.698, 0.5692]]}, "definitions": "The barrier for holes is the channel's valence edge less the insulator's, and that for electrons is the insulator's conduction edge less the channel's. By our own rule, the glass's valence edge passes over one filled level for every 20 anions, which in oxides usually puts it 0.2 to 0.7 eV under the highest, and with nitrogen can put it further. Its conduction edge passes over up to as many empty levels that are spread over fewer than ten atoms.", "run_times": ["r²SCAN and HSE06 on the channel's crystal in our DFT code (8 atoms): 52 s on 16 vCPUs (AMD EPYC).", "melt, quench and vibrations of the glass with PET-MAD, 6 runs (110 atoms): 2,992 to 3,443 s each on 4 vCPUs (AMD EPYC).", "r²SCAN relaxation of the glass in our DFT code, 6 runs (110 atoms): 153 to 963 s each on 16 vCPUs (AMD EPYC, Intel Xeon).", "levels of the glass in our DFT code, once with HSE06 and twice with dielectric-dependent PBE0, 6 runs (110 atoms): 305 to 1,086 s each on 16 vCPUs (AMD EPYC, Intel Xeon).", "melt and quench of the insulator on the channel with PET-MAD, 10 runs (265 atoms): 552 to 3,161 s each on 16 vCPUs (AMD EPYC, Intel Xeon).", "r²SCAN relaxation of the stack in our DFT code, 10 runs (265 atoms): 304 to 1,078 s each on 16 vCPUs (AMD EPYC, Intel Xeon)."]}